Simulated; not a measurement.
{"formula": "C17H17NO2S", "space_group": "P-1", "property": "orbital make-up of the electronic states", "method": {"name": "r²SCAN+rVV10, with Löwdin's projections of the states", "program": "our DFT code", "known_error": "In our tests on 61 crystals, our DFT code and VASP agreed within 0.05 eV on a centre and 1 point on a share nine times in ten, but another choice of orbitals often changes a share by 10 to 60% of itself, and typically moves a centre by 0.1 eV, or by 0.3 for an early metal's d and 0.7 for a metal's p."}, "notes": ["Our DFT code projects the states on free atoms' orbitals, made orthogonal by Löwdin's method, and our own script averages over energy, so counts and shares are approximate.", "A shell's centre is the mean energy of the middle 80% of its filled states, over all its element's atoms, and its marks are the means around their 10% and 90% points. Its count includes its share of the bonds, so a formally empty shell has one too.", "Energies are from the valence-band top, and states are counted down to −12 eV. A shell may have gaps between its marks, so its centre is a mean and needn't be a level. Weight in a distant band can pull a mark far out, and the centre too.", "The shares of the highest filled and the lowest empty state are means over any states that are degenerate with them. Those within 0.3 eV can differ, since a flatter band nearby can outweigh that state.", "The rest of the states lies in shells that aren't named, such as most elements' outer s, or in no orbital, as between the atoms.", "The remaining notes are on the crystal's structure and ground state.", "In a crystal of molecules, the gap in r²SCAN+rVV10 was typically 35 to 45% narrower than by G₀W₀ in our tests."], "caution": "Some of these results are doubtful; see the notes after them.", "structure": {"cell": {"a": 5.709, "b": 9.707, "c": 13.102, "alpha": 71.62, "beta": 89.63, "gamma": 89.58}, "sites": [["C", "2i", -0.0029, 0.3812, 0.4283], ["C", "2i", 0.0245, 0.4173, 0.3178], ["C", "2i", 0.1145, 0.5806, 0.8646], ["C", "2i", 0.083, 0.8459, 0.1231], ["C", "2i", 0.151, 0.6121, 0.7461], ["C", "2i", 0.1766, 0.7921, 0.2255], ["C", "2i", 0.1968, 0.049, 0.3367], ["C", "2i", 0.2096, 0.6831, 0.5216], ["C", "2i", 0.2202, 0.8357, 0.0377], ["C", "2i", 0.2486, 0.7147, 0.4062], ["C", "2i", 0.3574, 0.6754, 0.6959], ["C", "2i", 0.3878, 0.7102, 0.5855], ["C", "2i", 0.3991, 0.7255, 0.243], ["C", "2i", 0.4118, 0.2257, 0.0444], ["C", "2i", 0.4386, 0.6781, 0.3566], ["C", "2i", 0.4447, 0.773, 0.0523], ["C", "2i", 0.4681, 0.2854, 0.8439], ["H", "2i", 0.0904, 0.107, 0.8901], ["H", "2i", 0.0091, 0.5081, 0.1032], ["H", "2i", 0.136, 0.4042, 0.4762], ["H", "2i", 0.2792, 0.5526, 0.9083], ["H", "2i", 0.1295, 0.1545, 0.3366], ["H", "2i", 0.0446, 0.6765, 0.8817], ["H", "2i", 0.1849, 0.4691, 0.2805], ["H", "2i", 0.1526, 0.8775, 0.9566], ["H", "2i", 0.3002, 0.0571, 0.2648], ["H", "2i", 0.271, 0.1458, 0.0577], ["H", "2i", 0.2973, 0.9991, 0.4095], ["H", "2i", 0.3295, 0.3308, 0.0351], ["H", "2i", 0.297, 0.3367, 0.8301], ["H", "2i", 0.4964, 0.6982, 0.7443], ["H", "2i", 0.4123, 0.3838, 0.6025], ["H", "2i", 0.4797, 0.8045, 0.8837], ["H", "2i", 0.4518, 0.2392, 0.4526], ["O", "2i", 0.1656, 0.0956, 0.5609], ["O", "2i", 0.1823, -0.0024, 0.7593], ["N", "2i", 0.0778, 0.7851, 0.3269], ["S", "2i", 0.0491, 0.0598, 0.663]], "relaxed_in": "r²SCAN+rVV10", "starting_structure": "a measured one from the Crystallography Open Database"}, "values": {"filled_shells": {"C 2p": {"electrons_per_atom": 2.9, "centre_eV": -4.83, "lower_mark_eV": -9.0, "upper_mark_eV": -1.1}, "H 1s": {"electrons_per_atom": 0.7, "centre_eV": -5.62, "lower_mark_eV": -9.5, "upper_mark_eV": -3.2}, "O 2p": {"electrons_per_atom": 4.8, "centre_eV": -4.08, "lower_mark_eV": -7.6, "upper_mark_eV": -2.6}, "N 2p": {"electrons_per_atom": 3.4, "centre_eV": -5.61, "lower_mark_eV": -10.5, "upper_mark_eV": -1.5}, "S 3p": {"electrons_per_atom": 1.5, "centre_eV": -7.51, "lower_mark_eV": -10.0, "upper_mark_eV": -5.1}}, "shares_within_0.3_eV_of_the_valence_band_top_percent": {"C 2p": 95, "N 2p": 2, "H 1s": 1, "the rest": 1}, "shares_within_0.3_eV_of_the_conduction_band_bottom_percent": {"C 2p": 88, "N 2p": 3, "H 1s": 2, "S 3p": 1, "the rest": 5}, "shares_of_the_highest_filled_state_percent": {"C 2p": 96, "H 1s": 1, "N 2p": 1, "O 2p": 1, "the rest": 1}, "shares_of_the_lowest_empty_state_percent": {"C 2p": 88, "N 2p": 3, "H 1s": 2, "S 3p": 1, "the rest": 5}}, "ground_state": {"method": "r²SCAN+rVV10", "program": "our DFT code", "energy_above_hull_meV_per_atom": 178, "magnetic_order": "none"}, "notes_on_the_results": {"notes": ["What a shell has below the lowest energy that is counted, as in the 2s bands of N, O and F, is left out, so its count can be short. That limit may run through a band here, so the marks and centres of N 2p and S 3p may depend on it.", "The remaining notes are on the crystal's structure and ground state.", "Its volume ends 8% smaller than in the measured structure from which it began. The calculation leaves out thermal and zero-point expansion."]}, "run_times": {"this_property": ["Our DFT code, r²SCAN+rVV10 single point with density of states (76 atoms, 45 k-points, 300-point k-mesh for the density of states): 2.8 min on 16 vCPUs (Intel Xeon)."]}}